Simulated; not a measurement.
{"formula": "MnPt3Al2", "space_group": "Imma", "property": "magnetocrystalline anisotropy and orbital moments", "method": {"name": "r²SCAN with spin–orbit coupling, in the projected form, by second variation, summed by tetrahedra", "program": "dft", "known_error": "On 20 ferromagnetic metals in our tests, given their measured structures and orders, it had the measured easy direction for 16 and the anisotropy constant within a factor of two for 10, but another order can reverse its sign. r²SCAN has no unique form for spins that can tilt. On 60 random magnets with small cells, in the DFT code but with smearing, older PAW data and coarser k-meshes, the spin–orbit part in its multicollinear form, which we trust less, differed from the projected form's by a median of 21%, and had the other sign for 6. In the projected form, second variation came within 10% of self-consistent runs for 56 of the 58 of those that had both."}, "notes": ["With so heavy an element, second variation can be a third off a self-consistent result.", "The anisotropy is for 0 K, and includes the dipolar energy. We haven't tested the orbital moments against measurements.", "An element's sites are numbered as they come in the structure.", "The remaining notes are on the crystal's structure and ground state.", "r²SCAN can give a metal moments that are too large, or that the real one lacks, and can choose the wrong order."], "structure": {"cell": {"a": 4.062, "b": 7.079, "c": 12.057}, "sites": [["Mn", "4e", 0, 0.25, 0.1743], ["Pt", "4a", 0, 0, 0], ["Pt", "8h", 0, 0.0238, 0.6643], ["Al", "4e", 0, 0.25, 0.4873], ["Al", "4e", 0, 0.25, 0.8378]], "relaxed_in": "r²SCAN", "starting_structure": "a calculated one from the Alexandria database"}, "values": {"anisotropy_constant_MJ_per_m3": 3.38, "anisotropy_energy_meV_per_magnetic_atom": 1.8, "easy_axis": "a", "hard_axis": "c", "direction_is_clear_of_the_k_point_error": true, "orbital_moments_μB": {"spins along a": {"Mn": 0.024, "Pt2": 0.015}, "spins along b": {"Mn": 0.026, "Pt2": 0.011}}}, "ground_state": {"method": "r²SCAN", "program": "dft", "energy_above_hull_meV_per_atom": 38, "magnetic_order": "antiferromagnetic"}, "notes_on_the_results": {"notes": ["In the calculated order, spins are opposed in all of the Mn–Mn pairs at 2.73 Å. The real crystal's pattern can be another.", "Spin–orbit coupling is added to the collinear state by second variation. In r²SCAN the spin moments within atomic spheres are Mn ±4.05, Pt2 ±0.04 μB.", "The easiest direction is a. Spins along b cost 1.83 meV per magnetic atom more, and along c, the hardest, 2.28. The barrier between the first two is K = 3.38 MJ/m³, to within about 0.09 from the k-points and how they are summed.", "In meV per magnetic atom, the energy along b less that along a is made of +1.83 from spin–orbit coupling in second variation with smearing, +0.04 from removing the smearing and −0.04 from the dipolar fields between the atoms (without a sample's shape). Half the change in each element's spin–orbit energy is Mn +0.09, Pt +1.61, Al +0.00. That splits what two elements cause together equally between them, and would add up to the first part if second order were exact.", "Orbital moments are means over a site's atoms, projected on orthogonalised (Löwdin) atomic orbitals, in second variation, and positive where parallel to the atom's spin.", "The dipolar part is summed over the spin density of the run without spin–orbit coupling. It leaves out each atom's field on itself, taking an atom to be all the points that lie nearest to it.", "In its projected form, r²SCAN sees the spin density only along the direction that is being tested, so a tilt of the spins away from that direction has no exchange field.", "The finest k-mesh has 6,561 points. The directions' energies are summed on it by tetrahedra, which have no smearing but converge more slowly with the k-mesh. The density, the spin and orbital moments and the elements' shares have a Gaussian smearing of 0.1 eV. The PAW data and the cutoff, of 627 eV, are the defaults of the DFT code."]}, "run_times": {"this_property": ["r²SCAN single point (12 atoms, 243 k-points, spin-polarised): 24 s on 8 vCPUs (Intel Xeon).", "NumPy and SciPy, dipolar sum over the spin density: 4 s on 8 vCPUs (Intel Xeon).", "r²SCAN single point with force-theorem magnetic anisotropy, continued from the converged state, 2 runs (12 atoms, 243 k-points, spin-polarised): 4.0 min (1,944-point k-mesh for the non-self-consistent bands) and 10 min (6,561-point k-mesh for the non-self-consistent bands) on 8 vCPUs (Intel Xeon).", "Together these used 2.0 vCPU-hours."]}}